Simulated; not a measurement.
{"series": "Te on S in 2H-WS₂", "what_changes": "the dopant's concentration, and with it the shape of its ordered array", "about": "These values are gathered from the members' own records, and the series may have further members that aren't given here. A pair of members is compared in the methods that have both. The methods disagree on it if two put it in opposite orders, each by more than any stated margin, and it's otherwise too close to tell if one is within that margin. Signs are counted likewise. A percentage is null where the mean size is within the margin. Agreement between methods doesn't show that they're right.", "quantities": [{"quantity": "free electrons for each dopant, with holes negative", "methods_and_checks": ["Plane-wave PAW calculations in VASP 6.6.1 (our patched build) of ordered supercells with the undoped lattice, on r²SCAN's structures (with rVV10 in a layered host), with no spin–orbit coupling. Our own script unfolds their bands onto the host's."], "members": [{"member": "1% of the S sites (3.7×10²⁰ cm⁻³)", "r²SCAN": 0.0, "TASK": 0.0, "LAK": 0.0}, {"member": "2.08% of the S sites (7.7×10²⁰ cm⁻³)", "HSE06": 0.0, "r²SCAN": 0.0, "TASK": 0.0, "LAK": 0.0}, {"member": "6.25% of the S sites (2.3×10²¹ cm⁻³)", "note": "In HSE06, r²SCAN, TASK and LAK other states lie between the host's edges, so the cell's own gap is narrower.", "HSE06": 0.0, "r²SCAN": 0.0, "TASK": 0.0, "LAK": 0.0}], "agreement": {"margin": 0.15, "all methods": {"on_each_member's_sign": {"agree": 0, "disagree": 0, "too_close_to_tell": 3}, "on_each_pair's_order": {"agree": 0, "disagree": 0, "too_close_to_tell": 3}}, "TASK against r²SCAN": {"on_each_member's_sign": {"agree": 0, "disagree": 0, "too_close_to_tell": 3}, "on_each_pair's_order": {"agree": 0, "disagree": 0, "too_close_to_tell": 3}, "mean_difference": 0.0, "mean_absolute_difference_as_percent_of_the_mean_size": null, "mean_absolute_difference_in_changes_between_members_as_percent_of_their_mean_size": null}, "LAK against r²SCAN": {"on_each_member's_sign": {"agree": 0, "disagree": 0, "too_close_to_tell": 3}, "on_each_pair's_order": {"agree": 0, "disagree": 0, "too_close_to_tell": 3}, "mean_difference": 0.0, "mean_absolute_difference_as_percent_of_the_mean_size": null, "mean_absolute_difference_in_changes_between_members_as_percent_of_their_mean_size": null}, "HSE06 against r²SCAN": {"on_each_member's_sign": {"agree": 0, "disagree": 0, "too_close_to_tell": 2}, "on_each_pair's_order": {"agree": 0, "disagree": 0, "too_close_to_tell": 1}, "mean_difference": 0.0, "mean_absolute_difference_as_percent_of_the_mean_size": null, "mean_absolute_difference_in_changes_between_members_as_percent_of_their_mean_size": null}}}, {"quantity": "the gap between the cell's own filled and empty bands, at the undoped lattice, in eV", "methods_and_checks": ["Plane-wave PAW calculations in VASP 6.6.1 (our patched build) of ordered supercells with the undoped lattice, on r²SCAN's structures (with rVV10 in a layered host), with no spin–orbit coupling. Our own script unfolds their bands onto the host's. It's over the k-points that were run, and counts the dopant's own bands. It's negative where they overlap, and isn't given where the carriers are clearly free or a band is partly filled."], "members": [{"member": "1% of the S sites (3.7×10²⁰ cm⁻³)", "r²SCAN": 1.132, "TASK": 1.355, "LAK": 1.177}, {"member": "2.08% of the S sites (7.7×10²⁰ cm⁻³)", "HSE06": 1.495, "r²SCAN": 1.08, "TASK": 1.299, "LAK": 1.125}, {"member": "6.25% of the S sites (2.3×10²¹ cm⁻³)", "note": "In HSE06, r²SCAN, TASK and LAK other states lie between the host's edges, so the cell's own gap is narrower.", "HSE06": 1.378, "r²SCAN": 0.977, "TASK": 1.188, "LAK": 1.031}], "agreement": {"margin": 0.01, "all methods": {"on_each_member's_sign": {"agree": 3, "disagree": 0}, "on_each_pair's_order": {"agree": 3, "disagree": 0}}, "TASK against r²SCAN": {"on_each_member's_sign": {"agree": 3, "disagree": 0}, "on_each_pair's_order": {"agree": 3, "disagree": 0}, "mean_difference": 0.218, "mean_absolute_difference_as_percent_of_the_mean_size": 20.5, "mean_absolute_difference_in_changes_between_members_as_percent_of_their_mean_size": 7.7}, "LAK against r²SCAN": {"on_each_member's_sign": {"agree": 3, "disagree": 0}, "on_each_pair's_order": {"agree": 3, "disagree": 0}, "mean_difference": 0.048, "mean_absolute_difference_as_percent_of_the_mean_size": 4.5, "mean_absolute_difference_in_changes_between_members_as_percent_of_their_mean_size": 5.8}, "HSE06 against r²SCAN": {"on_each_member's_sign": {"agree": 2, "disagree": 0}, "on_each_pair's_order": {"agree": 1, "disagree": 0}, "mean_difference": 0.408, "mean_absolute_difference_as_percent_of_the_mean_size": 39.7, "mean_absolute_difference_in_changes_between_members_as_percent_of_their_mean_size": 13.6}}}, {"quantity": "the change in the gap between the host's band edges, at the undoped lattice, in eV", "methods_and_checks": ["Plane-wave PAW calculations in VASP 6.6.1 (our patched build) of ordered supercells with the undoped lattice, on r²SCAN's structures (with rVV10 in a layered host), with no spin–orbit coupling. Our own script unfolds their bands onto the host's. None of these functionals has the carriers' dynamical screening, which narrows a real doped crystal's gap, and only the hybrid has part of their exchange. The gap's narrowing by carriers missed our check: for Si in β-Ga₂O₃ and Zn in GaAs, HSE06 gave only about 12% of that inferred from measurements, and the meta-GGAs about 5%. For 11 isovalent dopants in tetrahedral hosts and In₂O₃, HSE06's change of gap, with the lattice free, always had the measured sign, and a median error of 0.02 eV, or 18% (15 to 34% in the meta-GGAs). It missed our check on the differences between one host's dopants. The array's shape matters. For 147 dopants in two shapes of cell, scaled to one concentration, r²SCAN's change of gap differed by a median of 0.012 eV (28% of it), and for one in ten by over 0.04 eV, or more than its own size. The edges are the host's own, at Γ and at 0.53 of the way from Γ to K, and each is the mean of any states that the dopant splits, at one k-point of the cell. Its own states, a split-off one or another valley may lie further into the gap."], "members": [{"member": "1% of the S sites (3.7×10²⁰ cm⁻³)", "r²SCAN": -0.018, "TASK": -0.02, "LAK": -0.016}, {"member": "2.08% of the S sites (7.7×10²⁰ cm⁻³)", "HSE06": -0.042, "r²SCAN": -0.034, "TASK": -0.041, "LAK": -0.034}, {"member": "6.25% of the S sites (2.3×10²¹ cm⁻³)", "note": "In HSE06, r²SCAN, TASK and LAK other states lie between the host's edges, so the cell's own gap is narrower.", "HSE06": -0.132, "r²SCAN": -0.11, "TASK": -0.129, "LAK": -0.106}], "agreement": {"margin": 0.01, "all methods": {"on_each_member's_sign": {"agree": 3, "disagree": 0}, "on_each_pair's_order": {"agree": 3, "disagree": 0}}, "TASK against r²SCAN": {"on_each_member's_sign": {"agree": 3, "disagree": 0}, "on_each_pair's_order": {"agree": 3, "disagree": 0}, "mean_difference": -0.00933, "mean_absolute_difference_as_percent_of_the_mean_size": 17.3, "mean_absolute_difference_in_changes_between_members_as_percent_of_their_mean_size": 18.5}, "LAK against r²SCAN": {"on_each_member's_sign": {"agree": 3, "disagree": 0}, "on_each_pair's_order": {"agree": 3, "disagree": 0}, "mean_difference": 0.002, "mean_absolute_difference_as_percent_of_the_mean_size": 3.7, "mean_absolute_difference_in_changes_between_members_as_percent_of_their_mean_size": 4.3}, "HSE06 against r²SCAN": {"on_each_member's_sign": {"agree": 2, "disagree": 0}, "on_each_pair's_order": {"agree": 1, "disagree": 0}, "mean_difference": -0.015, "mean_absolute_difference_as_percent_of_the_mean_size": 20.8, "mean_absolute_difference_in_changes_between_members_as_percent_of_their_mean_size": 18.4}}}, {"quantity": "the change in the gap once the lattice is free, in eV", "methods_and_checks": ["Plane-wave PAW calculations in VASP 6.6.1 (our patched build) of ordered supercells with the undoped lattice, on r²SCAN's structures (with rVV10 in a layered host), with no spin–orbit coupling. Our own script unfolds their bands onto the host's. None of these functionals has the carriers' dynamical screening, which narrows a real doped crystal's gap, and only the hybrid has part of their exchange. The gap's narrowing by carriers missed our check: for Si in β-Ga₂O₃ and Zn in GaAs, HSE06 gave only about 12% of that inferred from measurements, and the meta-GGAs about 5%. For 11 isovalent dopants in tetrahedral hosts and In₂O₃, HSE06's change of gap, with the lattice free, always had the measured sign, and a median error of 0.02 eV, or 18% (15 to 34% in the meta-GGAs). It missed our check on the differences between one host's dopants. The array's shape matters. For 147 dopants in two shapes of cell, scaled to one concentration, r²SCAN's change of gap differed by a median of 0.012 eV (28% of it), and for one in ten by over 0.04 eV, or more than its own size. The edges are the host's own, at Γ and at 0.53 of the way from Γ to K, and each is the mean of any states that the dopant splits, at one k-point of the cell. Its own states, a split-off one or another valley may lie further into the gap. To that is added the undoped host's change of gap, in r²SCAN+rVV10, under the strain that would free the doped cell."], "members": [{"member": "1% of the S sites (3.7×10²⁰ cm⁻³)", "r²SCAN": 0.002, "TASK": 0.001, "LAK": 0.004}, {"member": "2.08% of the S sites (7.7×10²⁰ cm⁻³)", "HSE06": 0.001, "r²SCAN": 0.009, "TASK": 0.003, "LAK": 0.009}, {"member": "6.25% of the S sites (2.3×10²¹ cm⁻³)", "note": "In HSE06, r²SCAN, TASK and LAK other states lie between the host's edges, so the cell's own gap is narrower.", "HSE06": -0.016, "r²SCAN": 0.006, "TASK": -0.013, "LAK": 0.01}], "agreement": {"margin": 0.01, "all methods": {"on_each_member's_sign": {"agree": 0, "disagree": 0, "too_close_to_tell": 3}, "on_each_pair's_order": {"agree": 0, "disagree": 0, "too_close_to_tell": 3}}, "TASK against r²SCAN": {"on_each_member's_sign": {"agree": 0, "disagree": 0, "too_close_to_tell": 3}, "on_each_pair's_order": {"agree": 0, "disagree": 0, "too_close_to_tell": 3}, "mean_difference": -0.00867, "mean_absolute_difference_as_percent_of_the_mean_size": null, "mean_absolute_difference_in_changes_between_members_as_percent_of_their_mean_size": null}, "LAK against r²SCAN": {"on_each_member's_sign": {"agree": 0, "disagree": 0, "too_close_to_tell": 3}, "on_each_pair's_order": {"agree": 0, "disagree": 0, "too_close_to_tell": 3}, "mean_difference": 0.002, "mean_absolute_difference_as_percent_of_the_mean_size": null, "mean_absolute_difference_in_changes_between_members_as_percent_of_their_mean_size": null}, "HSE06 against r²SCAN": {"on_each_member's_sign": {"agree": 0, "disagree": 0, "too_close_to_tell": 2}, "on_each_pair's_order": {"agree": 0, "disagree": 0, "too_close_to_tell": 1}, "mean_difference": -0.015, "mean_absolute_difference_as_percent_of_the_mean_size": null, "mean_absolute_difference_in_changes_between_members_as_percent_of_their_mean_size": null}}}, {"quantity": "the lattice's mean linear strain over the dopants' density, in Å³", "methods_and_checks": ["r²SCAN+rVV10 in VASP 6.6.1 (our patched build): the stress of an ordered supercell, relaxed at the undoped lattice, over the host's stiffness. Against measured lattices, for 17 dopants in Si, Ge, diamond, GaAs, GaSb and two oxides, the median error in the strain over the dopants' density was 0.25 Å³, or 9%, with every sign right, which passed our check. In those oxides, Nb's in SrTiO₃ was 1% too large, and Sn's in In₂O₃ 37% too small. It has no layered host."], "members": [{"member": "1% of the S sites (3.7×10²⁰ cm⁻³)", "r²SCAN+rVV10": 5.35}, {"member": "2.08% of the S sites (7.7×10²⁰ cm⁻³)", "r²SCAN+rVV10": 5.44}, {"member": "6.25% of the S sites (2.3×10²¹ cm⁻³)", "note": "In HSE06, r²SCAN, TASK and LAK other states lie between the host's edges, so the cell's own gap is narrower.", "r²SCAN+rVV10": 5.01}]}, {"quantity": "the strain across c over the dopants' density, in Å³", "methods_and_checks": ["r²SCAN+rVV10 in VASP 6.6.1 (our patched build): the stress of an ordered supercell, relaxed at the undoped lattice, over the host's stiffness. Against measured lattices, for 17 dopants in Si, Ge, diamond, GaAs, GaSb and two oxides, the median error in the strain over the dopants' density was 0.25 Å³, or 9%, with every sign right, which passed our check. In those oxides, Nb's in SrTiO₃ was 1% too large, and Sn's in In₂O₃ 37% too small. It has no layered host."], "members": [{"member": "1% of the S sites (3.7×10²⁰ cm⁻³)", "r²SCAN+rVV10": 2.48}, {"member": "2.08% of the S sites (7.7×10²⁰ cm⁻³)", "r²SCAN+rVV10": 2.45}, {"member": "6.25% of the S sites (2.3×10²¹ cm⁻³)", "note": "In HSE06, r²SCAN, TASK and LAK other states lie between the host's edges, so the cell's own gap is narrower.", "r²SCAN+rVV10": 2.39}]}, {"quantity": "the strain along c over the dopants' density, in Å³", "methods_and_checks": ["r²SCAN+rVV10 in VASP 6.6.1 (our patched build): the stress of an ordered supercell, relaxed at the undoped lattice, over the host's stiffness. Against measured lattices, for 17 dopants in Si, Ge, diamond, GaAs, GaSb and two oxides, the median error in the strain over the dopants' density was 0.25 Å³, or 9%, with every sign right, which passed our check. In those oxides, Nb's in SrTiO₃ was 1% too large, and Sn's in In₂O₃ 37% too small. It has no layered host."], "members": [{"member": "1% of the S sites (3.7×10²⁰ cm⁻³)", "r²SCAN+rVV10": 11.08}, {"member": "2.08% of the S sites (7.7×10²⁰ cm⁻³)", "r²SCAN+rVV10": 11.4}, {"member": "6.25% of the S sites (2.3×10²¹ cm⁻³)", "note": "In HSE06, r²SCAN, TASK and LAK other states lie between the host's edges, so the cell's own gap is narrower.", "r²SCAN+rVV10": 10.25}]}]}